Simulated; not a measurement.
{"material": "amorphous SiO₂/largely crystalline HfO₂ with an oxide layer of P, at 3.6×10¹⁴ cations/cm²", "family": "thinner and thicker dipole layers between amorphous silica and largely crystalline hafnia", "design": {"dopant": "P", "codopant": null, "share": 50, "cations": 4}, "added_cations_1e14_per_cm2": {"P": 3.63}, "method": "Learned potentials made this structure. NEP89 quenched the two films, and PET-MAD relaxed them, and then, with every mass set to 25 u, melted the middle of the stack at 5000 K, held it at 3200 K for 4.5 ps, cooled it to 1400 K in 9 ps and then to 100 K, and relaxed it. r²SCAN at 500 eV (PAW, Γ point, dipole correction) then relaxed it for up to 12 steps, towards 0.12 eV/Å. Atoms tagged 0 stayed where the potentials put them, and those tagged 2 moved as one body. The undoped stacks' and crystalline oxides' values were calculated beforehand in the DFT code, with the same PAW files. A threshold shift is the vacuum step of a blank, which is the same stack with a layer of HfO₂, less this stack's. In trials with P alone, at eight cations a cell, no chain of bonds joined the silica to the hafnia in 3 of 16 cells. The shift of such a cell is that of two separate faces with the oxide between them, and not of a bonded gate stack. The blank's layer has as many cations as this one. What HSE06 adds to the blank is taken from a blank with eight. No cell was tested for whether bonds still join the silica to the hafnia.", "check_against_measurements": "At this dose the method failed its check. With La, Al and Y, mean shifts from the blank were 0.165 V off, where predicting no shift gives 0.166, though the three came out in the measured order. From the stack with no layer, which wasn't the check's zero, they were 0.05 V off. The measured values were interpolated or scaled from other doses, and the other elements and quantities are unchecked at this one. No measured shift was compared for P.", "limits": "There is no silicon channel, gate metal or fixed charge, and the layer was put at the interface by hand. The potentials have no explicit long-range electrostatics. PET-MAD's energies favour large dipoles more than r²SCAN's do, so it probably exaggerates differences between layers. The slab's free faces can set its gap. The melt's height is fixed by an assumed volume for each oxide, which the added thickness mostly repeats.", "note": "This is one small glass. Its step scatters from glass to glass by 0.6 to 1.2 V, depending on the layer, so only the mean of many is a prediction. A state's shares are as the DFT code divides it among the atoms, and another division would give other shares.", "zero_of_the_shifts": "The blank only adds HfO₂ to HfO₂, which should shift nothing, yet its vacuum step lies 0.21 ± 0.05 V from that of the stack with no layer, for an unknown cause. So the zero of these shifts is unsure by about that much, and those from the blank were mostly more negative than the measured ones.", "threshold_shift_of_all_cells_V": {"mean": -0.43, "standard_error": 0.091, "cells": 123, "mean_from_the_stack_with_no_layer": -0.207}, "r2SCAN": {"vacuum_step_hafnia_less_silica_eV": -0.564, "slab_gap_eV": 4.157, "highest_filled_state_shares": {"O": 0.94, "Si": 0.0, "Hf": 0.06, "P": 0.0}, "lowest_empty_state_shares": {"O": 0.4, "Si": 0.0, "Hf": 0.59, "P": 0.0}, "threshold_shift_V": 0.051, "largest_force_left_eV_per_angstrom": 0.172, "dopants": {"P": {"effective_coordination_number": 3.95, "oxygen_bond_angstrom": 1.544, "share_of_its_oxygens_on_Si": 0.0, "share_of_its_oxygens_on_Hf": 0.93}}, "Si_O_Si_bridges": 48, "oxygens_on_one_Si": 0, "O_O_bonds": 0}, "structure_from_the_learned_potentials": {"cell_angstrom": [10.5, 10.5, 29.0], "elements": "O O O Si O O Si O O Si Si Si O O Si Si O Si O Si O Si Si Si O O Si O Si O O O Si Si O O Si O O Si O O Si O O O O O O O O O O Si O Si Si O O Si O O O O O O O O Si O O O O Hf Hf O O O O O O O O Hf Hf O O Hf O O O Hf O O O O Hf Hf O O O O Hf O Hf O O O Hf O Hf Hf O O O O O Hf Hf Hf O O O Hf Hf O O Hf O Hf O O O Hf O Hf O O O O Hf O Hf O O O O P O P O O P O P O O O", "tags": "01101111001111000100001000001101110101111011110100001100111001111000101021211221222121121211111111222211122221221211122112212211122222112112221111111111111111", "positions_angstrom": [[9.99, 1.163, 5.565], [6.487, 1.295, 10.863], [4.074, 8.491, 12.98], [6.334, 0.602, 7.354], [10.082, 8.254, 9.536], [7.77, 5.23, 12.619], [8.233, 3.802, 12.026], [0.401, 9.294, 11.653], [8.33, 4.993, 8.057], [7.31, 4.896, 9.321], [0.041, 1.652, 9.437], [4.15, 8.464, 9.945], [8.26, 9.715, 10.909], [0.762, 2.655, 10.465], [10.016, 8.405, 7.945], [2.273, 7.023, 7.175], [2.165, 5.665, 6.276], [7.561, 6.594, 11.775], [5.89, 4.426, 8.641], [10.462, 2.546, 6.354], [2.137, 4.033, 8.346], [7.879, 7.685, 6.131], [3.658, 4.289, 12.015], [8.198, 4.75, 6.44], [9.816, 9.944, 7.444], [5.176, 10.099, 6.802], [4.969, 8.501, 7.024], [7.59, 0.715, 6.336], [5.926, 1.951, 12.226], [7.206, 6.261, 10.202], [8.616, 7.689, 7.569], [7.316, 2.656, 12.786], [0.786, 3.89, 11.483], [9.53, 8.696, 10.991], [2.608, 6.528, 8.7], [7.869, 3.817, 10.426], [9.007, 10.452, 6.119], [2.126, 3.837, 12.447], [3.562, 4.617, 10.431], [7.676, 0.496, 10.101], [2.684, 0.038, 11.929], [3.49, 7.952, 6.58], [4.699, 7.095, 12.35], [8.931, 7.454, 11.834], [8.998, 1.4, 9.866], [4.775, 3.102, 12.171], [8.546, 9.016, 5.368], [9.856, 3.776, 12.262], [6.987, 0.029, 8.719], [0.841, 7.789, 7.224], [8.214, 6.169, 5.597], [1.482, 3.083, 5.993], [4.271, 7.108, 10.796], [4.196, 9.98, 12.253], [6.249, 7.796, 6.286], [5.566, 3.624, 7.242], [2.335, 5.141, 9.51], [6.298, 7.309, 12.476], [0.988, 0.35, 9.65], [2.477, 4.132, 6.761], [10.492, 2.224, 7.936], [6.594, 0.841, 15.466], [4.881, 9.646, 10.815], [2.583, 8.914, 9.892], [4.161, 5.628, 12.841], [5.664, 2.043, 7.554], [4.088, 3.887, 6.614], [4.992, 8.235, 8.613], [1.656, 9.915, 10.793], [6.736, 4.058, 6.193], [1.028, 5.204, 10.511], [9.41, 3.754, 6.01], [3.587, 0.479, 21.619], [8.356, 0.599, 19.503], [2.174, 5.735, 22.104], [8.422, 4.025, 18.229], [2.261, 8.856, 19.975], [8.795, 2.237, 23.583], [8.797, 9.233, 23.584], [3.07, 7.631, 17.942], [1.059, 0.486, 21.818], [6.31, 3.987, 21.819], [0.738, 9.236, 23.63], [2.824, 7.88, 15.99], [10.091, 0.485, 23.21], [0.963, 3.822, 19.04], [6.089, 4.824, 17.278], [2.176, 9.235, 22.104], [5.004, 2.64, 19.431], [8.796, 5.737, 23.586], [8.026, 2.85, 15.906], [9.756, 4.287, 19.676], [4.058, 0.649, 17.585], [1.331, 1.817, 16.634], [4.767, 5.341, 19.52], [1.652, 4.088, 15.549], [3.028, 3.996, 19.43], [4.259, 7.593, 19.545], [8.839, 7.48, 21.626], [3.545, 9.233, 23.577], [8.839, 0.481, 21.627], [0.737, 2.236, 23.631], [1.218, 7.462, 18.963], [10.18, 6.214, 19.702], [8.205, 5.011, 16.458], [6.311, 0.488, 21.818], [3.586, 3.983, 21.62], [1.058, 3.985, 21.816], [4.839, 7.485, 23.205], [1.148, 6.063, 17.196], [7.427, 9.236, 22.111], [2.174, 2.236, 22.103], [4.908, 9.424, 19.707], [5.985, 2.236, 23.632], [7.515, 5.691, 20.04], [1.662, 6.513, 14.855], [7.695, 9.239, 19.929], [4.838, 0.484, 23.204], [10.091, 3.985, 23.21], [0.246, 0.146, 17.114], [7.619, 2.377, 20.068], [1.06, 7.485, 21.817], [6.312, 7.487, 21.82], [6.368, 4.136, 19.246], [4.839, 3.985, 23.204], [5.986, 5.735, 23.632], [3.146, 3.5, 17.43], [4.586, 0.646, 15.769], [2.56, 2.063, 20.019], [7.426, 2.237, 22.11], [3.544, 2.234, 23.574], [3.546, 5.737, 23.575], [0.739, 5.734, 23.63], [10.091, 7.485, 23.209], [8.529, 6.592, 17.54], [8.562, 7.444, 19.288], [3.588, 7.481, 21.619], [7.439, 1.096, 17.736], [10.104, 8.649, 18.623], [8.836, 3.984, 21.627], [7.426, 5.736, 22.112], [5.985, 9.238, 23.631], [4.139, 0.814, 19.564], [9.103, 0.539, 16.0], [4.335, 6.366, 15.996], [3.927, 9.398, 15.376], [6.801, 6.332, 15.63], [2.38, 2.886, 16.283], [2.333, 5.925, 19.979], [0.95, 5.531, 15.79], [5.107, 0.666, 12.999], [10.122, 0.894, 18.809], [7.808, 1.394, 16.265], [3.366, 2.246, 15.282], [5.687, 6.287, 16.699], [1.32, 9.125, 16.504], [5.754, 7.285, 17.869], [9.995, 5.24, 15.444]]}, "structure_after_r2SCAN": {"cell_angstrom": [10.5, 10.5, 29.0], "elements": "O O O Si O O Si O O Si Si Si O O Si Si O Si O Si O Si Si Si O O Si O Si O O O Si Si O O Si O O Si O O Si O O O O O O O O O O Si O Si Si O O Si O O O O O O O O Si O O O O Hf Hf O O O O O O O O Hf Hf O O Hf O O O Hf O O O O Hf Hf O O O O Hf O Hf O O O Hf O Hf Hf O O O O O Hf Hf Hf O O O Hf Hf O O Hf O Hf O O O Hf O Hf O O O O Hf O Hf O O O O P O P O O P O P O O O", "tags": "01101111001111000100001000001101110101111011110100001100111001111000101021211221222121121211111111222211122221221211122112212211122222112112221111111111111111", "positions_angstrom": [[9.99, 1.163, 5.565], [6.504, 1.349, 10.794], [4.078, 8.515, 13.086], [6.334, 0.602, 7.354], [10.089, 8.26, 9.531], [7.754, 5.283, 12.611], [8.266, 3.867, 12.026], [0.419, 9.301, 11.639], [8.33, 4.993, 8.057], [7.31, 4.896, 9.321], [0.044, 1.677, 9.444], [4.172, 8.517, 9.973], [8.282, 9.744, 10.9], [0.729, 2.7, 10.466], [10.016, 8.405, 7.945], [2.273, 7.023, 7.175], [2.165, 5.665, 6.276], [7.537, 6.632, 11.739], [5.89, 4.426, 8.641], [10.462, 2.546, 6.354], [2.137, 4.033, 8.346], [7.879, 7.685, 6.131], [3.677, 4.324, 12.009], [8.198, 4.75, 6.44], [9.816, 9.944, 7.444], [5.176, 10.099, 6.802], [4.969, 8.501, 7.024], [7.59, 0.715, 6.336], [5.981, 2.02, 12.158], [7.18, 6.274, 10.176], [8.616, 7.689, 7.569], [7.378, 2.683, 12.721], [0.794, 3.934, 11.481], [9.543, 8.715, 10.985], [2.608, 6.528, 8.7], [7.917, 3.859, 10.423], [9.007, 10.452, 6.119], [2.148, 3.847, 12.411], [3.575, 4.653, 10.423], [7.693, 0.514, 10.084], [2.685, 0.055, 11.958], [3.49, 7.952, 6.58], [4.675, 7.13, 12.384], [8.919, 7.474, 11.806], [9.0, 1.425, 9.842], [4.836, 3.176, 12.12], [8.546, 9.016, 5.368], [9.88, 3.861, 12.282], [6.987, 0.029, 8.719], [0.841, 7.789, 7.224], [8.214, 6.169, 5.597], [1.482, 3.083, 5.993], [4.201, 7.167, 10.841], [4.191, 10.029, 12.365], [6.249, 7.796, 6.286], [5.566, 3.624, 7.242], [2.34, 5.149, 9.507], [6.276, 7.354, 12.418], [1.001, 0.392, 9.673], [2.477, 4.132, 6.761], [10.492, 2.224, 7.936], [6.502, 1.742, 15.172], [4.883, 9.656, 10.914], [2.614, 8.99, 9.859], [4.162, 5.651, 12.855], [5.664, 2.043, 7.554], [4.088, 3.887, 6.614], [4.992, 8.235, 8.613], [1.679, 9.944, 10.8], [6.736, 4.058, 6.193], [1.034, 5.234, 10.499], [9.41, 3.754, 6.01], [3.586, 1.566, 21.224], [8.362, 1.654, 19.13], [2.173, 6.823, 21.709], [8.462, 5.022, 17.858], [2.143, 9.982, 19.53], [8.794, 3.324, 23.188], [8.796, 10.32, 23.19], [3.154, 8.643, 17.524], [1.058, 1.573, 21.423], [6.309, 5.074, 21.424], [0.736, 10.324, 23.235], [2.782, 8.666, 15.557], [10.09, 1.572, 22.816], [0.957, 4.957, 18.661], [6.116, 5.775, 16.926], [2.174, 10.323, 21.709], [5.019, 3.61, 19.008], [8.795, 6.824, 23.191], [7.978, 3.763, 15.524], [9.763, 5.452, 19.298], [4.003, 1.509, 17.176], [1.333, 2.614, 16.259], [4.788, 6.331, 19.132], [1.617, 4.894, 15.164], [3.009, 5.054, 19.016], [4.263, 8.538, 19.152], [8.837, 8.567, 21.231], [3.544, 10.32, 23.182], [8.838, 1.568, 21.232], [0.736, 3.324, 23.236], [1.239, 8.639, 18.422], [10.216, 7.39, 19.247], [8.22, 5.964, 16.088], [6.31, 1.575, 21.423], [3.584, 5.07, 21.226], [1.056, 5.073, 21.421], [4.837, 8.573, 22.81], [1.319, 6.99, 16.706], [7.426, 10.324, 21.716], [2.172, 3.324, 21.708], [4.835, 10.42, 19.342], [5.984, 3.323, 23.237], [7.56, 6.746, 19.629], [1.674, 7.292, 14.347], [7.685, 10.299, 19.543], [4.837, 1.572, 22.809], [10.09, 5.072, 22.815], [0.14, 0.943, 16.816], [7.623, 3.44, 19.692], [1.059, 8.572, 21.422], [6.311, 8.574, 21.425], [6.387, 5.101, 18.891], [4.837, 5.072, 22.81], [5.984, 6.822, 23.238], [3.098, 4.362, 17.063], [4.491, 1.468, 15.364], [2.551, 3.145, 19.628], [7.424, 3.324, 21.715], [3.542, 3.321, 23.179], [3.544, 6.824, 23.18], [0.737, 6.822, 23.235], [10.09, 8.572, 22.815], [8.573, 7.572, 17.126], [8.528, 8.502, 18.855], [3.586, 8.568, 21.224], [7.368, 2.116, 17.41], [9.999, 9.805, 18.126], [8.835, 5.071, 21.232], [7.425, 6.824, 21.717], [5.984, 10.325, 23.237], [4.092, 1.805, 19.157], [9.012, 1.426, 15.692], [4.348, 7.257, 15.676], [3.653, 10.3, 14.833], [6.8, 7.281, 15.262], [2.35, 3.706, 15.927], [2.384, 7.073, 19.534], [0.993, 6.365, 15.358], [5.154, 0.783, 12.944], [10.11, 1.941, 18.402], [7.736, 2.322, 15.928], [3.364, 3.109, 14.916], [5.715, 7.224, 16.353], [1.285, 9.85, 16.332], [5.806, 8.245, 17.5], [10.015, 6.12, 15.101]]}, "run_times": ["melt and quench of 2 cells with the learned potential PET-MAD, 64 runs (158 atoms): 2,179 to 6,415 s each on 4 vCPUs (AMD EPYC, Intel Xeon).", "r²SCAN relaxation, 128 runs (158 atoms): 103 to 735 s each on 16 vCPUs (AMD EPYC, Intel Xeon).", "HSE06 single point, 4 runs (158 atoms): 361 to 470 s each on 16 vCPUs (AMD EPYC)."]}